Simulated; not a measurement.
{"title": "Diffusion of W through Nb, by vacancies", "series": ["Guests in Nb, on the host's site", "W in elemental metals, on the host's site"], "method": "Plane-wave PAW DFT in our DFT code, in a neutral periodic cell of the ideal crystal, of fixed size, at 0 K, with no zero-point energy or spin–orbit coupling. The learned potential PET-OMat-S 1.0 proposed starting structures, and gives none of the values. r²SCAN relaxed them with quicker settings: a 2×2×2 k-mesh, a smearing of 0.2 eV, coarser grids, larger cores for a host's late metals, and plane waves that fade out around 390 eV. r²SCAN's energies are single points at those structures, on a 5×5×5 mesh (interpolated from a coarser one) with that cutoff at 390 eV and a search for lower electronic and magnetic states, and are extrapolated from a smearing of 0.1 eV to none. PBEsol, RPBE and optB86b-vdW gave single points on the coarse mesh, with spin only where r²SCAN has moments and with those structures stretched to each one's own lattice, and take r²SCAN's correction for the mesh.", "search": "The potential found 3 forms and tried 21 paths between them. r²SCAN then made 4 relaxations, screened the saddles that could matter by single points, and made 2 climbing-image elastic bands, from bent starts. No saddle's vibrations were calculated. The search allows one vacancy, within 5.2 Å of the guest, and at most one host atom on a wrong site, so it leaves out clusters of vacancies. This is diffusion through the perfect lattice, while in a real film grain boundaries are often much faster.", "definitions": "The migration barrier is the highest saddle of the lowest path found on which the guest can travel without end, over the defect's lowest form. The pair has to travel as a whole, so the vacancy must also get round the guest, or leave it and come back. A binding energy is positive where the two attract. The activation energies are the highest saddle over the lone guest on its site, with and without the cost of making the vacancy, and hold at low temperature while few guests are paired. But where a vacancy costs less than the binding energy, most guests on these sites are paired in equilibrium, so the one with equilibrium vacancies counts from the pair, and equals the migration barrier. Clusters aren't allowed for. A guest that prefers another sort of site has to pay that difference too. A removed host atom joins the host. A relaxation volume is by how much the defect would swell a free crystal, and directions are on the conventional cell's three axes.", "known_errors": "Against measurements, the main method's activation energies were 7% off on average (0.23 eV, and at worst 32% too low, for Pt in Pt) for self-diffusion in 9 metals, and 6% off on average (0.22 eV, and at worst 17% too high, for Al in Zr) for 14 solutes in Ni, W, Ti and Zr. Differences between guests in one host were off by 0.28 eV, which is 74% of their mean size, and 10 of the 11 over 0.3 eV had the right sign. That misses our mark for the differences. The barrier wasn't checked apart from the other terms. In tests, a final mesh 1.6 times as dense moved 9 barriers by 0.01 eV on average (0.4% of their size, and 0.03 eV at most), and 21 vacancies' formation energies by 0.03 eV on average (1.4% of their size, and 0.13 eV at most). Cells of twice the size moved 14 barriers by 0.09 eV on average (3.0% of their size, and 0.39 eV at most), and 12 vacancies' formation energies by 0.07 eV on average (2.3% of their size, and 0.29 eV at most). VASP in our DFT code's place moved 7 barriers by 0.01 eV on average (0.3% of their size, and 0.02 eV at most), and 4 vacancies' formation energies by 0.01 eV on average (0.3% of their size, and 0.02 eV at most). The search can miss a lower path or form. Of 53 routes that a test searched again, twice as hard and with other potentials, 4 ended with a saddle or a resting form over 0.1 eV lower, and 2 with one that much higher, by up to 23% of the barrier. Binding energies are less sure in proportion. The denser mesh moved 7 of them by 0.03 eV on average (9% of their size, and 0.06 eV at most), and the larger cells moved 10 by 0.04 eV (10%, and 0.14 eV at most).", "host": {"name": "Nb", "structure": "body-centred cubic", "space_group": "Im-3m (229)", "r²SCAN lattice constants, Å": [3.304, 3.304, 3.304], "r²SCAN bulk modulus, GPa": 175, "supercell": "108 sites, at least 14.02 Å from their images"}, "values": {"migration barrier, eV": {"r²SCAN": 1.47, "PBEsol": 1.41, "RPBE": 1.35, "optB86b-vdW": 1.38}, "vacancy's formation energy, eV": {"r²SCAN": 2.79, "PBEsol": 2.86, "RPBE": 2.61, "optB86b-vdW": 2.8}, "activation energy with equilibrium vacancies, eV": {"r²SCAN": 4.17, "PBEsol": 4.2, "RPBE": 3.88, "optB86b-vdW": 4.1}, "binding energy of the lowest pair, eV": {"r²SCAN": 0.09, "PBEsol": 0.07, "RPBE": 0.08, "optB86b-vdW": 0.08}, "activation energy at a fixed concentration of vacancies, eV": {"r²SCAN": 1.38, "PBEsol": 1.34, "RPBE": 1.27, "optB86b-vdW": 1.3}, "r²SCAN binding energy of a pair 4.67 Å apart, partly with the quicker settings, eV": -0.03, "the path's highest hop that moves the guest": {"in which": "the guest moves 2.92 Å", "its top over the lowest pair, eV": {"r²SCAN": 1.47, "PBEsol": 1.41, "RPBE": 1.35, "optB86b-vdW": 1.38}}, "directions": "That barrier is for travel in all three dimensions.", "agreement": "r²SCAN, PBEsol, RPBE and optB86b-vdW put the migration barrier from 1.35 to 1.47 eV, a spread of 8% of r²SCAN's value."}, "rates": {"about": "Each is log₁₀ of a rate in s⁻¹, as ν exp(−E/kT) with that functional's energy. ν is 1.9 THz, the frequency in a sine-shaped well of the limiting hop's r²SCAN height, length and mass. That leaves out the entropy and the number of equivalent hops, which can add two or more decades, and an error of 0.1 eV is 0.75 decades at 400 °C.", "one pair's passages over the highest saddle": {"100 °C": {"r²SCAN": -7.6, "PBEsol": -6.8, "RPBE": -5.9, "optB86b-vdW": -6.3}, "400 °C": {"r²SCAN": 1.3, "PBEsol": 1.7, "RPBE": 2.2, "optB86b-vdW": 2.0}, "800 °C": {"r²SCAN": 5.4, "PBEsol": 5.6, "RPBE": 6.0, "optB86b-vdW": 5.8}}, "one guest atom's, with equilibrium vacancies": {"100 °C": {"r²SCAN": -44.0, "PBEsol": -44.5, "RPBE": -40.1, "optB86b-vdW": -43.1}, "400 °C": {"r²SCAN": -18.9, "PBEsol": -19.2, "RPBE": -16.8, "optB86b-vdW": -18.4}, "800 °C": {"r²SCAN": -7.3, "PBEsol": -7.5, "RPBE": -5.9, "optB86b-vdW": -7.0}}}, "the lowest form, in r²SCAN": {"form": "The guest is on a site of Nb, 0.05 Å from its centre. Empty site: Nb (3.4 Å from the guest).", "guest's nearest atoms' distances, Å": {"Nb": [2.79, 2.79, 2.8, 2.8, 2.8, 2.8, 2.81, 2.82, 3.27, 3.28, 3.28, 3.28, 3.28]}, "guest's Bader charge, e": -1.1, "guest's Bader volume, Å³": 22.0, "guest's moment, μB": 0.0, "relaxation volume, Å³": -10.3, "atoms around the guest (x y z from it, Å)": "Nb -1.56 1.63 1.64; Nb -1.56 -1.64 -1.63; Nb 1.74 1.55 1.55; Nb 1.74 -1.55 -1.55; Nb -1.57 1.64 -1.64; Nb -1.56 -1.64 1.64; Nb 1.72 1.57 -1.57; Nb 1.75 -1.56 1.56; Nb -3.27 0.00 0.00; Nb 0.06 0.00 -3.28; Nb 0.06 3.28 0.00; Nb 0.06 -0.01 3.28; Nb 0.06 -3.28 0.01"}, "the highest saddle, in r²SCAN": {"on a hop in which": "the guest moves 2.92 Å", "guest's nearest atoms' distances, Å": {"Nb": [2.77, 2.77, 2.77, 2.77, 2.77, 2.77, 3.47, 3.47, 3.47, 3.47, 3.49, 3.49]}, "guest's Bader charge, e": -0.81, "guest's Bader volume, Å³": 24.7, "guest's moment, μB": 0.0, "relaxation volume, Å³": -10.1, "atoms around the guest (x y z from it, Å)": "Nb 2.51 -0.82 0.82; Nb 0.81 0.81 2.52; Nb -2.51 0.82 -0.82; Nb -0.81 -0.81 -2.52; Nb -0.81 2.52 0.81; Nb 0.81 -2.52 -0.81; Nb 2.39 2.38 0.80; Nb 2.39 -0.80 -2.39; Nb -2.39 0.80 2.38; Nb -2.39 -2.39 -0.80; Nb 0.80 -2.41 2.40; Nb -0.80 2.40 -2.41"}, "path": {"about": "Energies here are r²SCAN's with the quicker settings, over form A, which is the lowest with the final ones. These hops can be repeated without end, and each round advances the guest by 1.65 Å along [0 0 1] on average.", "forms": {"A": {"energy, eV": 0.0, "form": "The guest is on a site of Nb, 0.05 Å from its centre. Empty site: Nb (3.4 Å from the guest)."}, "B": {"energy, eV": 0.33, "form": "The guest is on a site of Nb, 0.03 Å from its centre. Empty site: Nb (2.9 Å from the guest)."}}, "hops": [{"from": "A", "to": "B", "in which": "an atom of Nb moves 2.57 Å", "top, eV": 0.71}, {"from": "B", "to": "B", "in which": "the guest moves 2.92 Å", "top, eV": 1.5}, {"from": "B", "to": "A", "in which": "an atom of Nb moves 2.57 Å", "top, eV": 0.71}]}, "run_times": ["r²SCAN relaxation of the perfect supercell, in our DFT code (108 atoms): 98 s on 16 vCPUs (AMD EPYC).", "r²SCAN single points at the full cutoff, on the fine mesh with a search for lower electronic states, and on the coarse mesh, in our DFT code, 5 runs (107 to 108 atoms): 810 to 1,139 s each on 16 vCPUs (AMD EPYC).", "single points in PBEsol, RPBE, optB86b-vdW, in our DFT code, 4 runs (107 to 108 atoms): 170 to 621 s each on 8 vCPUs (AMD EPYC).", "relaxations of a reference crystal or molecule in each functional, in our DFT code, 4 runs (1 atoms): 4 to 8 s each on 8 vCPUs (AMD EPYC).", "a search for forms and paths with the learned potential PET-OMat-S 1.0, which only proposes structures (107 atoms): 228 s on 8 vCPUs (AMD EPYC).", "a stretch of the search for the lowest path, which is many r²SCAN relaxations and elastic bands, in our DFT code (107 atoms): 2,550 s on 16 vCPUs (AMD EPYC).", "a search for single sites' forms with the learned potential PET-OMat-S 1.0, which only proposes structures, 2 runs (107 to 108 atoms): 54 to 119 s each on 4 vCPUs (AMD EPYC).", "r²SCAN relaxations of one site, in our DFT code, 2 runs (107 to 108 atoms): 88 to 295 s each on 8 vCPUs (AMD EPYC)."]}